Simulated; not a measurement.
{"guest": "S", "face": "Co(0001)", "about": "S on the face and between the atoms under it. That bears on whether it gathers at the face of a growing film of Co, or is buried in it.", "coverage": "1 S atom in the cell, or 2.1 on each nm²", "method": "Plane-wave PAW DFT in VASP 6.6.1, with its usual datasets at 450 eV. rev-vdW-DF2 made the structures, from the proposals of the learned potential PET-MAD. RPBE, BEEF-vdW and r²SCAN+rVV10 are single points on those, with all lengths scaled to each one's own lattice. The face is an ideal one, in a small cell with no other defect, and energies are electronic unless they say otherwise. The slab is Co54, 10.0 Å thick with its lowest 18 atoms held, in a cell of 0.48 nm² by 23.5 Å. Its k-mesh is 3×3 for structures and 5×5 for energies, which are extrapolated from a Gaussian smearing of 0.2 eV, and have a dipole correction. The slab is a ferromagnet in every run, and rev-vdW-DF2's nonlocal term has its form for spin. Against rev-vdW-DF2's, lengths are +1.7% in RPBE, +1.2% in BEEF-vdW, -0.2% in r²SCAN+rVV10. A depth is measured from the surface that a ball of radius 4 Å traces as it rolls over the film's nuclei. An atom is on the face where that is negative, shallow down to 2.15 Å, and deep from there to 4.3 Å.", "search": "PET-MAD relaxed 47 starts of the atom, on the face and under it, and found 7 minima that leave the other atoms on their sites. DFT relaxed the lowest few of each zone. A zone's state is the lowest that ended there. Any structure in which whole planes of the film had slid was set aside, even if lower, since these values are for the unfaulted film. PET-MAD then tried 96 bands between near minima, and 48 pushes of the atom. A top is the highest saddle that DFT converged on the lowest route that was found between two states, and was followed down on both sides. A route may begin at any site on the face whose depth is less than −0.8 Å, since moves along the face are taken to be easier. A lower state or route may exist, and a hop this near the face needn't have the bulk's barrier. Last, as a test, each buried state with a film atom over 0.6 Å off its clean site was shaken at random, by about 0.08 Å an atom, and relaxed again. One such shake can miss an unstable state.", "known_errors": ["Our check against measurements, mostly quoted ones, had only lone atoms in pure metals, with no halogen and only two on a lattice site. It added the interstitials' zero-point energies. For the deepest H's energy against the enthalpy of solution in the bulk, in 14 cases (H), rev-vdW-DF2 was off by a mean 0.11 eV (24% of their mean size), and by 21% in the changes between them, which met our mark. The first figure is 42% in RPBE, 52% in BEEF-vdW and 23% in r²SCAN+rVV10. For the face's state against the deepest, beside the enthalpy of segregation, in 15 cases (C, S, Si and H), rev-vdW-DF2 was off by a mean 0.29 eV (23% of their mean size), and by 56% in the changes between them, which missed our mark. The first figure is 25% in RPBE, 25% in BEEF-vdW and 30% in r²SCAN+rVV10. Those on a lattice site were off by 0.70 eV (50%) and 0.75 eV (79%), against measurements that we had marked beforehand as weak.", "For the barriers against measured ones, most of which are of diffusion in the bulk and were set beside the inner hop's, in 15 cases (C, H, N and O), rev-vdW-DF2 was off by a mean 0.24 eV (18% of their mean size), and by 34% in the changes between them, which missed our mark. The first figure is 17% in RPBE, 19% in BEEF-vdW and 19% in r²SCAN+rVV10.", "In random samples, the differences between a case's states and tops moved by a mean 0.01 eV (1% of their mean size) and at most 0.10 eV, in 174 cases, with two more k-points each way in rev-vdW-DF2. Lone atoms' formation energies then moved by a mean 0.01 eV (1% of their mean size) and at most 0.14 eV, in 171 cases. The Bader charges' grid wasn't tested.", "Our DFT code, a second code with its own datasets, differed on the energies between states and tops by a mean 0.02 eV (1% of their mean size) and at most 0.14 eV, in 122 cases, and in r²SCAN+rVV10 by a mean 0.02 eV (1% of their mean size) and at most 0.15 eV, in 122 cases. It didn't repeat the formation energies.", "On lattice sites, a larger slab moved those differences in rev-vdW-DF2 by a mean 0.11 eV (13% of their mean size) and at most 0.53 eV, in 18 cases, and the formation energies by a mean 0.09 eV (5% of their mean size) and at most 0.59 eV, in 20 cases.", "Between the atoms, a larger slab moved those differences in rev-vdW-DF2 by a mean 0.08 eV (4% of their mean size) and at most 0.37 eV, in 9 cases, and the formation energies by a mean 0.05 eV (4% of their mean size) and at most 0.20 eV, in 9 cases.", "With three times the starts, on the same potential, 1 of 119 states and 1 of 15 tops were new or over 0.05 eV lower."], "states": {"on the face": {"formation_energy_eV": {"from": "H2S less H2, in the gas", "rev-vdW-DF2": -2.08, "RPBE": -1.56, "BEEF-vdW": -1.82, "r²SCAN+rVV10": -1.98, "range": "0.52 eV, 28% of their mean size", "signs": "agree"}, "in_rev-vdW-DF2": {"depth_Å": -1.87, "height_over_the_clean_face's_outermost_atoms_Å": 1.67, "nearest_neighbours_Å": {"Co": [2.18, 2.18, 2.18]}, "bader_charge_e": -0.49, "largest_move_of_a_film_atom_Å": 0.06, "strain_energy_of_the_film_without_its_guests_on_the_structures_mesh_eV": 0.05, "change_of_the_cell's_moment_μB": -0.5, "wavenumbers_cm-1": "188 191 335", "it_and_its_neighbours_Å": "S 0.00 0.00 1.67; Co 0.00 -1.46 0.05; Co 1.27 0.73 0.05; Co -1.27 0.73 0.05"}}, "shallow": "No minimum was found that leaves the other atoms on their sites. DFT's starts there ended 1 with one of the film's atoms moved by over 1.5 Å. The lowest structure at that depth, with one of the film's atoms moved by over 1.5 Å, lies +2.33 eV from the state on the face, in rev-vdW-DF2 on the structures' mesh.", "deep": {"formation_energy_eV": {"from": "H2S less H2, in the gas", "rev-vdW-DF2": 2.4, "RPBE": 2.75, "BEEF-vdW": 2.59, "r²SCAN+rVV10": 2.68, "range": "0.35 eV, 13% of their mean size", "signs": "agree"}, "energy_over_that_on_the_face_eV": {"rev-vdW-DF2": 4.48, "RPBE": 4.3, "BEEF-vdW": 4.41, "r²SCAN+rVV10": 4.66, "range": "0.36 eV, 8% of their mean size", "signs": "agree"}, "in_rev-vdW-DF2": {"depth_Å": 2.8, "height_over_the_clean_face's_outermost_atoms_Å": -2.68, "nearest_neighbours_Å": {"Co": [1.99, 2.02, 2.02, 2.15, 2.15, 2.21, 2.31]}, "bader_charge_e": -0.61, "largest_move_of_a_film_atom_Å": 0.68, "strain_energy_of_the_film_without_its_guests_on_the_structures_mesh_eV": 3.04, "change_of_the_cell's_moment_μB": -1.3, "wavenumbers_cm-1": "314 395 488", "it_and_its_neighbours_Å": "S 0.00 0.00 -2.68; Co -1.01 0.57 -4.30; Co 0.69 1.38 -1.37; Co -0.85 -1.29 -1.38; Co 1.67 0.51 -3.93; Co 0.39 -1.71 -3.93; Co 1.71 -0.99 -1.70; Co -1.87 1.07 -1.84"}}}, "barriers": {"rates": "By transition-state theory for one atom, at kT/h over the highest in free energy of the top and the two states, with no tunnelling or count of equivalent paths. Only that atom vibrates, harmonically and as in rev-vdW-DF2, with modes under 50 cm⁻¹ raised to that. At a top it has the two modes across its own motion.", "°C": [200, 300, 400], "from the face to the deep state": {"route": "PET-MAD's route has 5 saddles, of which DFT tried the highest 4.", "inward": {"barrier_eV": {"rev-vdW-DF2": 4.76, "RPBE": 4.43, "BEEF-vdW": 4.54, "r²SCAN+rVV10": 4.82, "range": "0.39 eV, 8% of their mean size"}, "rev-vdW-DF2_zero_point_change_to_the_top_eV": -0.01, "rev-vdW-DF2_prefactor_at_300_°C_per_s": "4.1e+12", "log10_rate_constant_per_s": {"rev-vdW-DF2": [-38.1, -29.2, -23.0], "RPBE": [-34.5, -26.2, -20.5], "BEEF-vdW": [-35.7, -27.2, -21.3], "r²SCAN+rVV10": [-38.6, -29.7, -23.4], "range": [4.1, 3.5, 2.9]}}, "outward": {"no_single_barrier_or_rate": "In rev-vdW-DF2 on the structures' mesh, the route passes a minimum 0.85 eV under this state, at a depth of 2.4 Å, from which it has to climb 1.14 eV. That minimum would hold the atom, and the top's height wouldn't give the time that this way takes.", "top_over_this_state_eV": {"rev-vdW-DF2": 0.29, "RPBE": 0.12, "BEEF-vdW": 0.13, "r²SCAN+rVV10": 0.15, "range": "0.17 eV, 99% of their mean size"}}, "top_in_rev-vdW-DF2": {"depth_Å": -0.41, "height_over_the_clean_face's_outermost_atoms_Å": 0.57, "nearest_neighbours_Å": {"Co": [2.12, 2.17, 2.19, 2.38]}, "bader_charge_e": -0.69, "largest_move_of_a_film_atom_Å": 3.77, "strain_energy_of_the_film_without_its_guests_on_the_structures_mesh_eV": 5.41, "change_of_the_cell's_moment_μB": 0.5, "wavenumbers_cm-1": "193 384", "it_and_its_neighbours_Å": "S 0.00 0.00 0.57; Co 1.58 0.97 1.59; Co -0.98 -1.87 0.07; Co -2.03 0.41 -0.13; Co 1.61 -1.68 0.08"}, "minima_on_its_two_sides_in_rev-vdW-DF2": {"outer": {"is": "with one of the film's atoms moved by over 1.5 Å", "depth_Å": -1.86, "eV_against_the_top_on_the_structures_mesh": -1.57}, "inner": {"is": "with one of the film's atoms moved by over 1.5 Å", "depth_Å": 0.86, "eV_against_the_top_on_the_structures_mesh": -0.18}}}}, "doubts": ["Some of these results are doubtful; see the notes after them."], "notes_on_the_results": {"doubts": ["The deep state isn't the lowest that was found. A structure with one of the film's atoms moved by over 1.5 Å lies 0.85 eV lower, in rev-vdW-DF2 on the structures' mesh, and such structures weren't sought for themselves."]}, "run_times": ["rev-vdW-DF2 single points on a crystal at several volumes in VASP (2 atoms): 432 s on 16 vCPUs (AMD EPYC).", "RPBE single points on a crystal at several volumes in VASP (2 atoms): 76 s on 16 vCPUs (AMD EPYC).", "BEEF-vdW single points on a crystal at several volumes in VASP (2 atoms): 399 s on 16 vCPUs (AMD EPYC).", "r²SCAN+rVV10 single points on a crystal at several volumes in VASP (2 atoms): 214 s on 16 vCPUs (AMD EPYC).", "a search with the learned potential PET-MAD, 5 runs (54 to 55 atoms): 31 to 6,028 s each on 16 vCPUs (AMD EPYC, Intel Xeon).", "rev-vdW-DF2 relaxation of a slab in VASP, with the learned potential PET-MAD choosing the steps, 10 runs (54 to 55 atoms): 1,220 to 5,901 s each on 16 vCPUs (AMD EPYC, Intel Xeon).", "rev-vdW-DF2 single point on a slab in VASP, with Bader's charges by critic2, 5 runs (54 to 55 atoms): 1,948 to 2,420 s each on 16 vCPUs (AMD EPYC, Intel Xeon).", "RPBE, BEEF-vdW and r²SCAN+rVV10 single points on a slab in VASP, 4 runs (54 to 55 atoms): 6,927 to 15,343 s each on 16 vCPUs (AMD EPYC).", "rev-vdW-DF2 test for spin, force constants of a guest, and single point without it in VASP, 3 runs (55 atoms): 3,741 to 4,420 s each on 16 vCPUs (AMD EPYC).", "rev-vdW-DF2 search for a saddle in VASP, with the learned potential PET-MAD choosing the steps, 4 runs (55 atoms): 4,791 to 8,124 s each on 16 vCPUs (AMD EPYC, Intel Xeon).", "rev-vdW-DF2 band between two minima in VASP, with the learned potential PET-MAD choosing the steps, 2 runs (55 atoms): 6,363 to 28,985 s each on 32 vCPUs (AMD EPYC).", "rev-vdW-DF2 relaxations from a saddle's two sides in VASP, with the learned potential PET-MAD choosing the steps (55 atoms): 6,873 s on 16 vCPUs (AMD EPYC).", "rev-vdW-DF2 relaxation of a molecule, and its single points in four functionals, in VASP, 2 runs (2 to 3 atoms): 132 to 206 s each on 16 vCPUs (AMD EPYC)."]}